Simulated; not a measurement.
{"conductor": "Al (fcc)", "grain_boundary": "asymmetric 27.8° boundary (2 -8 7)/(-10 4 1) (Σ13)", "series": ["Asymmetric high-angle grain boundaries in Al (fcc)", "The asymmetric 27.8° boundary (2 -8 7)/(-10 4 1) (Σ13) in cubic conductors"], "method_of_the_energies": "Plane-wave PAW DFT in our DFT code, at 0 K, without vibrations or spin–orbit coupling. The periodic cell has 169 atoms, and two boundaries about 16 Å apart, which an inversion makes alike. r²SCAN relaxed its atoms (to 0.015 eV/Å, on a coarser mesh, and without the program's test for saddles) and its third vector. The energies are single points on a mesh of 282 k-points in the whole zone, in 3 layers along the normal, with a Gaussian smearing of 0.15 eV extrapolated to none, and with the search for lower electronic states on. Those in PBEsol and RPBE are on r²SCAN's structures, scaled evenly to each method's own bulk volume. The plane waves fade out smoothly around 450 eV in r²SCAN, 450 eV in PBEsol and 450 eV in RPBE. The boundary's energy is the excess over the perfect crystal, on the same k-points in the plane, so that much of their error cancels.", "method_of_the_resistance": "Landauer transmission at zero bias between two semi-infinite perfect crystals, from plane-wave PAW DFT in our DFT code, in r²SCAN, PBEsol and LAK (the meta-GGA of Lebeda, Aschebrock and Kümmel), all on one structure. The junction's potential comes from a slab of 247 atoms, with about 15 Å or more of each crystal, k-points that span 38 Å or more, a Gaussian smearing of 0.1 eV and no search for lower electronic states. Each crystal's potential comes from a bulk run of its own. The plane waves fade out smoothly around 300 eV in r²SCAN, 300 eV in PBEsol and 570 eV in LAK. The conductance per area, G, is averaged over the electrons' energies at 300 K, with the atoms at rest, and is summed over 58 inequivalent k-points in r²SCAN, on a fixed mesh of 14×8. With G₁ and G₂ the perfect crystals' ballistic conductances, the specific resistance is 1/G − (1/G₁ + 1/G₂)/2, a formula that takes the arriving electrons' directions to be randomised. 1 fΩ m² is 10⁻¹⁵ Ω m². The junction is one boundary of the periodic cell, cut midway to the next on each side, and not relaxed again. The program's second, refined self-consistent run was left out.", "structure_found_by": "Learned potentials only proposed the structures. 2 independent searches, and one more from their best, made 3,628 trials on the learned NEP89 and PET-MAD-XS, many with annealing, that varied the grains' slide and the boundary's number of atoms. The learned PET-MAD ranked the best. r²SCAN relaxed 5 candidates, and this is the lowest that ended soundly, as the relaxation's mesh ranked them. No larger repeat was tried, and the search kept the boundary to a layer about 10 Å thick.", "tests": "These tests began from our usual meshes, which have a single layer of k-points along the normal. We tested one randomly drawn high-angle boundary in each of nine conductors, in r²SCAN. Grains about 1.7 times as thick changed the energy by at most 3%. Outside MoSi2, they changed the resistance by 4% in Cu and by under 2% in the rest. In six, 18 Å of each crystal in place of 11, and a finer sum over k-points, each changed the resistance by under 1%. MoSi2's changed by 7% with a longer slab and by 2% with a finer sum. Searches twice as long, from other seeds, changed the energy by at most 1.9% for eight boundaries in elemental metals and eight in compounds, but two of their resistances by 5 and 9%. For one boundary each in CoAl, RhAl, IrAl, NiSi and NiSi2, 22 Å of each crystal in place of 15 changed the resistance by at most 0.4%, though a crystal's potential had strayed by up to 0.5 eV. On 15 ordered grain boundaries in 11 conductors, 25 Å of each crystal in the slab changed the resistance by at most 0.5%. As a second code, SIESTA with TBtrans repeated 21 of our smaller general boundaries and faults in PBEsol, on the same structures and by the same formula. Of those, 9 had guests, and all were drawn at random. Our DFT code's whole resistance differed from SIESTA's by a median 0.9%, and by at most 19%.", "lab_check": "This method missed its lab check. As a share of what measured polycrystals show for each boundary crossed, which is itself uncertain by up to twofold, the median resistance of three to five clean general boundaries was about 110% in Al, 30% in Cu and 30% in Ni. Against less certain measurements it was about 110% in Ag, 50% in Au and 90% in Mo. In Zn the search gave too few boundaries to compare. Earlier studies by this method missed too, as real boundaries in bulk metals resisted more than the calculated ones. These energies haven't been compared with measurements.", "geometry": {"chosen": "At random, from the boundaries with unlike planes on the two sides that fit a small periodic cell, are turned by over 15° and lie over 10° from a symmetric one, leaving out those near Σ3 to Σ11. It stands for a general boundary, but isn't a draw from a real film's.", "lower grain": {"plane": "(2 -8 7)", "along_x": "[3 -1 -2]"}, "upper grain": {"plane": "(-10 4 1)", "along_x": "[-1 -3 2]"}, "disorientation_deg": 27.8, "that_smallest_equivalent_rotation's_axis_from_the_boundary's_normal_deg": 46, "sigma": 13, "largest_strain_of_either_grain_in_the_plane_percent": 0.0, "r²SCAN_lattice_constants_A": [3.995, 3.995, 3.995]}, "energy_J_m2": {"r²SCAN": 0.59, "PBEsol": 0.5, "RPBE": 0.44}, "resistance": {"r²SCAN": {"specific_resistance_fOhm_m2": 0.377, "conductance_per_fOhm_m2": 0.9172, "perfect_crystal's_ballistic_conductance_per_fOhm_m2": {"lower grain": 1.38, "upper grain": 1.43}, "percent_of_channels_reflected": {"lower grain": 33.4, "upper grain": 35.7}, "percent_that_must_reflect_for_want_of_a_channel_at_the_same_wavevector_of_this_cell": {"lower grain": 4.0, "upper grain": 8.0}, "change_in_the_resistance_on_every_other_k_point_percent": -2.5}, "PBEsol": {"specific_resistance_fOhm_m2": 0.333, "conductance_per_fOhm_m2": 0.9908, "perfect_crystal's_ballistic_conductance_per_fOhm_m2": {"lower grain": 1.45, "upper grain": 1.5}, "percent_of_channels_reflected": {"lower grain": 31.9, "upper grain": 34.2}, "percent_that_must_reflect_for_want_of_a_channel_at_the_same_wavevector_of_this_cell": {"lower grain": 4.0, "upper grain": 7.0}, "change_in_the_resistance_on_every_other_k_point_percent": -0.3}, "LAK": {"specific_resistance_fOhm_m2": 0.385, "conductance_per_fOhm_m2": 0.8998, "perfect_crystal's_ballistic_conductance_per_fOhm_m2": {"lower grain": 1.35, "upper grain": 1.4}, "percent_of_channels_reflected": {"lower grain": 33.4, "upper grain": 35.8}, "percent_that_must_reflect_for_want_of_a_channel_at_the_same_wavevector_of_this_cell": {"lower grain": 4.0, "upper grain": 8.0}, "change_in_the_resistance_on_every_other_k_point_percent": -3.4}}, "its_range_across_methods_as_percent_of_their_mean": 14.0, "resistivity_that_one_such_boundary_across_a_line_every_10_nm_would_add_uOhm_cm": {"r²SCAN": 3.77, "PBEsol": 3.33, "LAK": 3.85}, "resistance_over_that_of_a_wall_that_scatters_every_electron_at_random": {"r²SCAN": 0.53, "PBEsol": 0.49, "LAK": 0.53}, "copper_by_the_same_methods": {"of": "the same boundary", "specific_resistance_fOhm_m2": {"r²SCAN": 0.178, "PBEsol": 0.178, "LAK": 0.182}, "this_one's_over_that": {"r²SCAN": 2.1, "PBEsol": 1.9, "LAK": 2.1}}, "the_boundary": {"about": "In r²SCAN, against the perfect crystal with as many atoms. An atom is disturbed if its dozen or so nearest neighbours lie, as a root mean square, over 0.28 Å from their places on either side.", "repeat's_area_A2": 86.3, "excess_volume_A3_per_A2": 0.32, "disturbed_atoms_per_nm2": 29.0, "thickness_of_their_layer_A": 5.2, "change_in_pairs_within_3.41_A_per_nm2": {"Al–Al": -10.4}, "shortest_distances_A": {"Al–Al": {"here": 2.61, "in_the_bulk": 2.82}}, "roomiest_hole's_distance_to_its_atoms_A": {"here": 2.24, "in_the_bulk": 2.0}}, "structure": {"repeat_in_the_plane_A": [[7.4733, 0.0, 0.0], [-3.2028, 11.548, 0.0]], "lower_crystal": {"fills_the_heights_below_A": 0.0, "vectors_A": [[7.4733, 0.0, 0.0], [-3.2028, 11.548, 0.0], [1.6014, -2.3195, 0.1847]], "atoms_A": [["Al", 5.071, 6.934, -0.092]]}, "atoms_between_A": [["Al", -0.796, 4.609, 0.113], ["Al", 0.802, 2.294, 0.265], ["Al", -0.802, 11.522, 0.458], ["Al", 0.797, 9.21, 0.632], ["Al", 2.393, 6.888, 0.809], ["Al", 4.012, 4.562, 1.033], ["Al", 5.609, 2.248, 1.218], ["Al", 4.006, 11.473, 1.383], ["Al", -1.87, 9.163, 1.596], ["Al", -0.281, 6.84, 1.73], ["Al", 1.348, 4.517, 1.947], ["Al", 2.933, 2.197, 2.151], ["Al", 1.34, 11.442, 2.304], ["Al", 2.924, 9.109, 2.515], ["Al", 4.515, 6.79, 2.644], ["Al", 6.153, 4.466, 2.909], ["Al", 0.289, 2.137, 3.027], ["Al", -1.327, 11.388, 3.238], ["Al", 0.29, 9.087, 3.406], ["Al", 1.84, 6.75, 3.546], ["Al", 3.516, 4.402, 3.837], ["Al", 5.054, 2.136, 4.014], ["Al", 3.455, 11.3, 4.158], ["Al", -2.444, 9.03, 4.407], ["Al", -0.885, 6.738, 4.461], ["Al", 0.873, 4.334, 4.693], ["Al", 2.451, 2.091, 5.053], ["Al", 0.839, 11.338, 5.077], ["Al", 3.91, 6.625, 5.362], ["Al", 2.442, 8.971, 5.487], ["Al", -0.316, 1.982, 5.689], ["Al", 5.844, 4.503, 5.876], ["Al", -1.856, 11.357, 5.987], ["Al", -0.254, 8.972, 6.093], ["Al", 1.151, 6.551, 6.177], ["Al", 3.291, 4.188, 6.713], ["Al", 2.946, 11.37, 6.973], ["Al", -1.751, 7.18, 7.259], ["Al", 0.745, 3.594, 7.448], ["Al", 0.304, 10.951, 7.726], ["Al", 5.516, 2.548, 7.839], ["Al", 3.063, 6.727, 7.951], ["Al", -2.393, 9.922, 8.138], ["Al", 2.867, 1.947, 8.355], ["Al", 0.29, 5.986, 8.583], ["Al", 2.397, 9.288, 8.631], ["Al", 5.113, 5.121, 8.878], ["Al", 0.29, 1.141, 8.908], ["Al", -0.226, 8.611, 9.218], ["Al", 2.448, 4.491, 9.481], ["Al", 5.12, 0.418, 9.623], ["Al", 4.602, 7.835, 9.865], ["Al", -0.281, 3.7, 10.014], ["Al", -0.818, 11.229, 10.177], ["Al", 1.905, 7.134, 10.441], ["Al", 4.536, 2.978, 10.527], ["Al", 4.018, 10.462, 10.701], ["Al", -0.797, 6.362, 11.01], ["Al", 1.879, 2.258, 11.067], ["Al", 1.359, 9.739, 11.282], ["Al", 4.034, 5.615, 11.501], ["Al", 6.706, 1.512, 11.644], ["Al", -1.293, 8.997, 11.853], ["Al", 1.354, 4.877, 12.048], ["Al", 4.022, 0.791, 12.209], ["Al", 3.507, 8.259, 12.424], ["Al", 6.157, 4.126, 12.6], ["Al", 1.357, 0.05, 12.77], ["Al", 0.83, 7.514, 12.986], ["Al", 3.491, 3.396, 13.133], ["Al", 2.963, 10.861, 13.325], ["Al", -1.848, 6.771, 13.549], ["Al", 0.825, 2.66, 13.691], ["Al", 0.296, 10.125, 13.888], ["Al", 2.959, 6.025, 14.079], ["Al", 5.625, 1.919, 14.248], ["Al", -2.374, 9.388, 14.449], ["Al", 0.29, 5.283, 14.633], ["Al", 2.956, 1.186, 14.806], ["Al", 2.429, 8.648, 15.009], ["Al", 5.093, 4.541, 15.181], ["Al", 0.289, 0.448, 15.366], ["Al", -0.241, 7.908, 15.566], ["Al", 2.428, 3.803, 15.727], ["Al", 1.891, 11.259, 15.924]], "upper_crystal": {"fills_the_heights_above_A": 16.017, "vectors_A": [[-7.4733, 0.0, 0.0], [3.2028, -11.548, 0.0], [2.669, -4.0961, 0.1847]], "atoms_A": [["Al", 5.094, -0.289, 15.924]]}}, "run_times": ["r²SCAN relaxation of the bulk, in our DFT code (1 atoms): 5 s on 16 vCPUs (AMD EPYC).", "search for the boundary's low forms, on the learned potentials NEP89, PET-MAD-XS and PET-MAD, 3 runs: 1,857 to 1,910 s each on 32 vCPUs (AMD EPYC, Intel Xeon).", "r²SCAN relaxation of a form of the boundary, in our DFT code, 5 runs (161 to 169 atoms): 204 to 516 s each on 16 vCPUs (AMD EPYC, Intel Xeon).", "r²SCAN single points of the grains' perfect crystals, in our DFT code (1 atoms): 13 s on 16 vCPUs (Intel Xeon).", "r²SCAN single point of the bicrystal, in our DFT code (169 atoms): 52 s on one H100.", "r²SCAN single points of the grains' perfect crystals, in our DFT code (1 atoms): 24 s on one H100.", "PBEsol relaxation of the bulk, in our DFT code (1 atoms): 5 s on 16 vCPUs (AMD EPYC).", "PBEsol single point of the bicrystal, in our DFT code (169 atoms): 41 s on one H100.", "PBEsol single points of the grains' perfect crystals, in our DFT code (1 atoms): 14 s on one H100.", "RPBE relaxation of the bulk, in our DFT code (1 atoms): 6 s on 16 vCPUs (AMD EPYC).", "RPBE single point of the bicrystal, in our DFT code (169 atoms): 44 s on one H100.", "RPBE single points of the grains' perfect crystals, in our DFT code (1 atoms): 15 s on one H100.", "r²SCAN transmission in our DFT code (247 atoms): 45 s on one H100.", "PBEsol transmission in our DFT code (247 atoms): 45 s on one H100.", "LAK transmission in our DFT code (247 atoms): 119 s on one H100."]}